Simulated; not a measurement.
{"formula": "YOF", "space_group": "R-3m", "property": "point defect", "of": {"defect": "O on F's site"}, "method": {"name": "r²SCAN supercell at one k-point, searched from several starting structures in PBEsol, relaxed in VASP, given its energies by single points in our DFT code, corrected for its size, and set against HSE06's band edges, with VASP's changes of energy in a larger supercell of 132 atoms", "program": "VASP 6.6.1 for the supercells' structures, with our DFT code for their energies, our DFT code for the band edges and the permittivity, and pydefect 0.10.1 for the correction", "known_error": "This sort of defect wasn't checked systematically, but donors' levels deeper than 0.1 eV were 0.4 eV from measured ones on average, and anion vacancies' 0.6 eV; formation energies were 0.5 eV off for Schottky and Frenkel pairs, nearly all in halides, and a like calculation of neutral oxygen vacancies was 0.8 eV off; those tests had no larger supercell. All those tests but the oxygen vacancies' had VASP's energies for the supercells, and not our DFT code's. The cells weren't relaxed again in our DFT code, which would usually change the energies only slightly. A capture's relaxation and emission peak are more sensitive to that."}, "notes": ["Charges from +3 to −1 were calculated, in a supercell of 66 atoms whose images lie 10.0 Å apart. There, at one mean-value k-point, away from Γ, VASP relaxed 23 defect structures with PBEsol, and then, with r²SCAN, the best at each charge that the defect held. A relaxation stops, often at its first step in the second functional, once it is predicted to gain under 4 meV more in the first or 8 meV in the second, and that gain is counted. One that runs out of steps may have up to 50 meV left. The size correction (after Kumagai and Oba) uses a static permittivity of 11.7 to 12.5 by axis.", "The remaining notes are on the crystal's structure and ground state.", "The gap in r²SCAN is typically 20 to 30% too narrow, by our tests."], "caution": "Some of these results are doubtful; see the notes after them.", "structure": {"cell": {"a": 3.797, "c": 18.905}, "sites": [["Y", "6c", 0, 0, 0.2415], ["O", "6c", 0, 0, 0.1213], ["F", "6c", 0, 0, 0.3696]], "relaxed_in": "r²SCAN", "starting_structure": "a measured one from the Crystallography Open Database"}, "values": {"host_band_gap_eV": 6.64, "stable_charges": [2, 1, -1], "transition_levels": [{"charges": "+2/+1", "above_valence_band_eV": 0.72, "below_conduction_band_eV": 5.92}, {"charges": "+1/-1", "above_valence_band_eV": 1.5, "below_conduction_band_eV": 5.15}], "formation_energy_with_fermi_level_at_valence_band_top_eV": {"+2": -0.85, "+1": -0.13, "0": 1.58, "-1": 2.86}, "formation_energy_with_fermi_level_in_mid_gap_eV": -0.46, "growth_for_these_energies": {"favours_the_defect": "most", "chemical_potentials_from_elements_at_0_K_eV": {"O": -1.1, "F": -3.5}, "in_equilibrium_with": ["O₂ gas at 1000 K and 1 bar", "solid Y₂O₃ from the Materials Project"]}, "opposite_growth": {"chemical_potentials_from_elements_at_0_K_eV": {"O": -6.6, "F": -6.02}, "in_equilibrium_with": ["elemental Y", "solid Y₃O₂F₅ (structure by analogy)"], "adds_to_formation_energy_eV": 2.98}, "unpaired_electrons": {"+2": 1, "+1": 0, "-1": 0}, "capture_of_a_carrier": {"charge_before": 0, "captures": "electron", "zero_phonon_line_eV": 5.36, "relaxation_energy_eV": 1.41, "mean_phonon_energy_meV": 48, "huang_rhys_factor": 29.6, "classical_barrier_to_nonradiative_capture_eV": 2.77, "emission_peak_if_radiative_eV": 3.95, "emission_width_at_300_K_eV": 0.72}}, "ground_state": {"method": "r²SCAN", "program": "our DFT code", "energy_above_hull_meV_per_atom": 0, "magnetic_order": "none"}, "notes_on_the_results": {"notes": ["Aligned by the mean electrostatic potential, HSE06's valence-band top lies 0.75 eV below r²SCAN's, and its conduction-band bottom 0.39 eV above r²SCAN's, whose gap is 5.50 eV with the supercell's settings. Unless it is said below, a deep level stays put while those edges move, so its depth changes by that edge's shift.", "The formation energies and levels are from single points in our DFT code with r²SCAN, at the same k-point, on the structures that VASP relaxed: the perfect cell's and the defect's at charges of +3, +2, +1, 0 and −1. The elements' energies are our DFT code's too, as the chemical potentials are. The structures, the spins, the orbitals that decide which states count, the changes in the larger supercell and the relaxation that follows a capture are VASP's. So are r²SCAN's own gap and band edges above, and the energy by which the perfect crystal traps a carrier, which therefore compares only roughly with the energies here.", "With r²SCAN, VASP also relaxed the states that are stable or nearly so in a larger supercell, of 132 atoms whose images lie 12.8 Å apart, and corrected them likewise. That changed their energies by +0.01 eV at +2, 0.00 eV at +1, +0.01 eV at 0 and +0.01 eV at −1. The results include those changes, while the structures, the relaxation that follows a capture and any other state's energy are the first cell's. Counting from the valence-band top, the first cell alone gave (+2/+1) at 0.73 eV; (+1/−1) at 1.49 eV.", "The level (+1/−1) takes more than one electron at once (negative U), and there the charge 0 lies 0.22 eV higher.", "At a charge of −1, it has 4 Y at 2.29 Å, 3 F at 2.68 Å and 3 O at 2.77 Å, where F had 4 Y at 2.43 Å, 3 F at 2.58 Å and 3 O at 2.72 Å. At a charge of +1, it has 1 O at 1.49 Å, 2 Y at 2.17 Å and 2 F at 2.71 Å, where F had 4 Y at 2.43 Å, 3 F at 2.58 Å and 3 O at 2.72 Å, and lies 1.3 Å off the site. At a charge of +2, with one unpaired electron and 76% of the atoms' spin on two O, it has 1 O at 1.38 Å, 2 Y at 2.28 Å and 2 F at 2.64 Å, where F had 4 Y at 2.43 Å, 3 F at 2.58 Å and 3 O at 2.72 Å, and lies 1.1 Å off the site.", "At a charge of 0 the defect can capture an electron from the conduction-band bottom, which frees 5.36 eV. The atoms then move, by 2.7 amu^½ Å in mass-weighted distance, and give 1.41 eV to phonons, so the emission peaks at 3.95 eV. Of that relaxation, 0.46 eV is the correction for the cell's size, mostly for the ions' polarisation beyond it. The motion and its forces are only those within the cell. By the forces that set off that motion, the phonons' mean energy is 48 meV, and so the Huang–Rhys factor is 30. That makes the band 0.61 eV wide at half its height in the cold, and 0.72 eV at 300 K. The two states' parabolas cross 2.8 eV up, which is the classical barrier to capture without light. Any error in HSE06's gap passes into these energies. This capture is at the level (0/−1), 1.28 eV above the valence-band top and 5.36 eV below the conduction-band bottom. That isn't among the levels above, since the state at a charge of 0 misses being stable by 0.22 eV where it comes nearest. In that state, with one unpaired electron and 84% of the atoms' spin on two O, it has 4 Y at 2.34 to 2.48 Å, 3 O at 2.52 to 2.78 Å and 3 F at 2.65 to 2.72 Å, where F had 4 Y at 2.43 Å, 3 F at 2.58 Å and 3 O at 2.72 Å. Stiff modes rule the phonons' mean energy, so the Huang–Rhys factor is a lower bound. The electron is taken from its band's edge, though by this method it first traps itself in this crystal, by perhaps 0.66 eV, which would lower the zero-phonon line by as much. In our tests in GaN, this method's emission peaks were 0.15 to 0.9 eV too low.", "With the Fermi level at the valence-band top, the formation energy is 0.61 eV at a charge of +3. By these runs that charge is never stable, and in a larger cell the defect may not keep it.", "F₂ and O₂ are taken as no richer than at 1000 K and 1 bar, and all else is at 0 K. With the Fermi level less than 0.42 eV above the valence-band top, or less than 3.78 eV below the conduction-band bottom, its energy is below zero, so it would form until it had pushed the Fermi level back.", "The level (+2/+1) lies inside r²SCAN's own valence band, and would leave the gap if it moved with that edge to HSE06's. By this method, the last hole at a charge of +2 is bound hardly more deeply, if at all, than one that traps itself in the perfect crystal, which gains 0.97 eV with its self-interaction avoided. So it may belong or pass to the host, and that charge may not be stable. Only the nearest neighbours are listed, so longer bonds may be left out. HSE06 often makes so wide a gap too narrow, by a few tenths of an eV or, in the widest, by over 2 eV, so levels may lie further from one edge or both than is given, and one just inside the true gap may be missed. The edges' error also passes into the formation energies of charged states, and of those with a shallow or localised carrier."]}, "run_times": {"this_property": ["Our DFT code, r²SCAN single point, 7 runs: from 3 s (6 atoms, 108 k-points) to 53 s (66 atoms, 1 k-point, spin-polarised) on 4 vCPUs, summing to 3.1 min.", "Our DFT code, HSE06 single point with band energies (6 atoms, 64 k-points, bands at 4 k-points): 24 s on 16 vCPUs (Intel Xeon).", "Our DFT code, r²SCAN single point with band energies (6 atoms, 256 k-points, bands at 4 k-points): 3 s on 4 vCPUs (AMD EPYC).", "Our DFT code, r²SCAN DFPT Γ-point phonons, permittivity and Born charges with their ground state (6 atoms, 108 k-points, 108-point k-mesh for the density and further k-points of its own for the field's response): 9 s on 4 vCPUs (AMD EPYC).", "pydefect, finite-size charge corrections, 28 runs: 2 s each on 4 vCPUs, summing to 56 s.", "Its runs, timed or not, include those on the perfect crystal, and any on an element, but not those behind its hull of competing phases."]}}